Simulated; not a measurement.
{"material": "amorphous Al₆₇La₂₂Hf₁₁ oxide", "family": "amorphous high-κ oxides", "design": {"base": "Al", "second": "La", "second_percent": 22, "third": "Hf", "third_percent": 11, "fourth": null, "fourth_percent": 0, "nitrogen": 0}, "nominal_atomic_percent": {"Al": 26.22, "Hf": 4.31, "La": 8.61, "O": 60.86}, "method": "One cell of this glass, which learned potentials quenched from the melt and DFT then relaxed. One cell's values scatter about the glass's. Springs kept the hot anions from pairing. So fast a quench leaves more disorder than a real glass has, and the composition may really crystallise or unmix. VASP then calculated the cells in r²SCAN+rVV10 at one k-point, without spin. A cell counts as relaxed if no force is over 0.15 eV/Å. A learned potential proposes how the ions follow a strain or a field, and directions in which it slides are pinned. That can leave one cell's modulus a fifth too high. The moduli are Voigt's averages, an upper bound. Neighbours are counted within 1.32 times the cation's usual distance to its three nearest anions, and their means are over the cations. The mean bond length averages each kind of bond's median. The formation energy is from the elements' crystals and molecules, whose runs had their own cutoff and k-meshes, with no correction. The electrons' responses are plain r²SCAN's. The spectrum is of independent electrons on a finer mesh, with the empty bands raised by HSE06's shift. Tauc's line is fitted where α is 30,000 to 200,000 per cm, and no gap is given where it ends well below the cells' lowest transitions. The index is at 633 nm, from ε∞ in a finite field, with that spectrum's dispersion.", "check_against_measurements": {"summary": "Against measurements on dense films and bulk glasses of oxides and oxynitrides, this method's mean error, and its root-mean-square error in a change, were: density 1% low and 5% (45 cases); Young's modulus 18% low and 21% (29 cases); index 1% high and 3% (34 cases); dielectric constant κ 3% low and 37% (76 cases); Tauc gap 13% low and 23% (31 cases, and 1 with no value). Over amorphous materials of all sorts, they were 1% high and 2% for 50 bond lengths, and 1% high and 13% for 53 coordination numbers. No formation energy or thermal conductivity was compared.", "properties": {"density": {"bar": "met", "least_change_taken_as_resolved": "12%"}, "Young's modulus": {"bar": "missed, with an error in a change of 21% (23% among films), against a bar of 11% and 64% for predicting no change", "least_change_taken_as_resolved": "26%"}, "refractive index": {"bar": "missed, with an error in a change of 4.1% among films, against a bar of 3.5% and 19% for predicting no change", "least_change_taken_as_resolved": "7%"}, "dielectric constant κ": {"bar": "missed, with an error in a change of 37% (45% among films), against a bar of 15% and 90% for predicting no change", "least_change_taken_as_resolved": "57%"}, "Tauc gap": {"bar": "missed, with an error in a change of 23%, against a bar of 9% and 39% for predicting no change", "least_change_taken_as_resolved": "26%"}, "mean bond length": {"bar": "missed, with an error in a change of 2.7% among films, against a bar of 2% and 22% for predicting no change", "least_change_taken_as_resolved": "4%"}, "mean coordination number": {"bar": "missed, with an error in a change of 13% (15% among films), against a bar of 10% and 69% for predicting no change", "least_change_taken_as_resolved": "17%"}}}, "atoms_in_the_cell": {"Al": 27, "Hf": 4, "La": 9, "O": 62}, "density_g_per_cm3": 4.873, "youngs_modulus_gpa": 140.193, "mean_coordination": 5.525, "mean_bond_length_angstrom": 2.08, "formation_energy_ev_per_atom": -3.436, "static_dielectric_constant": 13.146, "refractive_index": 1.826, "tauc_gap_ev": 6.288, "bulk_modulus_gpa": 106.9, "shear_modulus_gpa": 54.702, "electronic_dielectric_constant": 3.271, "hse06_gap_between_levels_at_gamma_ev": 5.6, "failures": [], "structure_from_the_learned_potential": {"cubic_cell_side_angstrom": 10.795, "positions_angstrom": {"Al": [[1.243, 5.416, 4.518], [7.795, 3.683, 7.59], [9.683, 5.662, 8.14], [5.02, 9.032, 2.907], [2.668, 2.33, 8.189], [9.753, 10.56, 6.088], [8.651, 2.008, 4.91], [9.141, 0.848, 8.946], [3.176, 7.712, 5.422], [10.19, 6.806, 2.489], [10.602, 9.074, 1.167], [3.142, 2.801, 0.62], [5.043, 3.987, 8.409], [0.631, 6.784, 10.277], [2.012, 1.886, 3.348], [0.725, 9.768, 3.475], [6.175, 0.412, 5.314], [2.754, 10.53, 1.396], [6.661, 2.28, 9.778], [4.419, 0.65, 9.726], [7.441, 7.27, 1.333], [0.707, 2.679, 5.967], [4.125, 10.029, 7.503], [7.156, 10.268, 0.345], [10.422, 7.863, 5.72], [5.405, 6.712, 4.093], [0.548, 4.394, 1.742]], "Hf": [[0.254, 3.306, 9.514], [8.067, 4.809, 0.056], [6.143, 6.287, 7.036], [3.884, 5.007, 2.047]], "La": [[2.317, 5.921, 7.671], [1.401, 9.675, 9.049], [4.771, 7.53, 10.225], [4.241, 3.563, 5.16], [5.968, 1.936, 2.264], [8.291, 5.073, 4.36], [9.521, 1.624, 1.519], [8.136, 9.177, 3.771], [8.494, 8.445, 8.651]], "O": [[4.241, 9.67, 1.545], [6.332, 7.76, 2.732], [9.437, 3.889, 8.423], [2.146, 2.222, 5.056], [6.566, 6.027, 0.386], [1.514, 7.03, 5.323], [0.011, 5.205, 3.278], [2.056, 0.086, 3.042], [3.329, 1.029, 0.308], [6.771, 6.841, 5.172], [4.723, 3.625, 0.757], [10.5, 7.078, 7.343], [6.013, 4.12, 6.878], [0.699, 4.454, 5.877], [10.285, 1.46, 5.433], [1.304, 10.012, 0.554], [10.549, 8.369, 10.252], [5.872, 10.113, 3.975], [6.802, 4.063, 9.211], [0.684, 8.239, 2.577], [8.484, 5.77, 1.983], [4.616, 5.722, 8.564], [9.605, 7.167, 4.27], [10.04, 10.615, 7.833], [3.452, 3.689, 7.431], [8.948, 8.914, 6.169], [5.466, 5.048, 3.472], [4.091, 7.991, 3.974], [2.196, 4.251, 1.137], [8.033, 0.395, 5.312], [10.386, 1.499, 9.985], [7.5, 0.104, 1.927], [4.289, 6.342, 5.861], [0.661, 2.636, 2.507], [0.564, 5.375, 9.125], [3.513, 2.397, 2.593], [8.383, 3.332, 5.949], [3.097, 8.787, 6.806], [7.545, 2.787, 0.49], [4.242, 9.711, 9.271], [6.029, 0.695, 10.531], [2.271, 2.938, 9.801], [3.094, 0.648, 8.128], [5.806, 1.973, 4.633], [7.795, 1.86, 8.423], [4.933, 2.31, 9.083], [3.91, 6.75, 1.367], [5.478, 10.694, 6.763], [8.335, 2.68, 3.334], [0.978, 2.449, 7.681], [6.343, 7.839, 8.172], [0.271, 9.57, 5.166], [9.052, 8.136, 1.709], [8.507, 10.451, 10.055], [2.769, 4.993, 3.808], [2.137, 7.441, 9.496], [6.869, 8.573, 0.181], [10.113, 3.856, 0.497], [8.116, 5.641, 7.173], [10.155, 10.369, 2.511], [8.937, 6.244, 9.675], [0.345, 6.165, 1.062]]}}, "structure_relaxed_by_dft": {"cubic_cell_side_angstrom": 10.788, "positions_angstrom": {"Al": [[1.248, 5.401, 4.522], [7.745, 3.68, 7.601], [9.714, 5.619, 8.079], [5.039, 8.981, 2.867], [2.661, 2.319, 8.195], [9.752, 10.556, 6.06], [8.611, 2.022, 4.936], [9.067, 0.84, 8.899], [3.17, 7.715, 5.418], [10.233, 6.809, 2.487], [10.609, 9.075, 1.175], [3.158, 2.811, 0.623], [5.004, 3.998, 8.428], [0.346, 6.76, 10.171], [2.049, 1.899, 3.351], [0.76, 9.766, 3.478], [6.159, 0.381, 5.281], [2.765, 10.505, 1.402], [6.622, 2.305, 9.794], [4.396, 0.655, 9.745], [7.452, 7.244, 1.331], [0.699, 2.67, 5.965], [4.111, 9.986, 7.528], [7.128, 10.274, 0.326], [10.441, 7.854, 5.692], [5.403, 6.692, 4.125], [0.594, 4.427, 1.703]], "Hf": [[0.244, 3.257, 9.496], [8.141, 4.789, 10.785], [6.111, 6.284, 7.05], [3.927, 4.967, 2.09]], "La": [[2.305, 5.98, 7.686], [1.337, 9.686, 9.059], [4.762, 7.536, 10.259], [4.244, 3.547, 5.186], [6.009, 1.936, 2.276], [8.263, 5.075, 4.303], [9.548, 1.643, 1.547], [8.145, 9.168, 3.75], [8.464, 8.425, 8.575]], "O": [[4.232, 9.609, 1.511], [6.364, 7.709, 2.764], [9.352, 3.887, 8.505], [2.145, 2.215, 5.068], [6.67, 6.065, 0.243], [1.508, 7.029, 5.304], [0.056, 5.204, 3.248], [2.089, 0.099, 3.046], [3.34, 1.038, 0.36], [6.779, 6.818, 5.197], [4.765, 3.609, 0.758], [10.496, 7.065, 7.311], [5.991, 4.122, 6.896], [0.662, 4.445, 5.872], [10.259, 1.469, 5.424], [1.31, 10.014, 0.57], [10.459, 8.471, 10.247], [5.884, 10.135, 3.883], [6.763, 4.07, 9.216], [0.708, 8.236, 2.584], [8.466, 5.718, 1.946], [4.59, 5.737, 8.586], [9.616, 7.144, 4.252], [10.009, 10.623, 7.8], [3.422, 3.702, 7.449], [8.956, 8.901, 6.126], [5.508, 5.01, 3.514], [4.126, 8.012, 4.008], [2.248, 4.292, 1.121], [8.015, 0.392, 5.315], [10.292, 1.471, 9.975], [7.562, 0.135, 1.883], [4.29, 6.338, 5.854], [0.725, 2.649, 2.471], [0.586, 5.277, 9.038], [3.556, 2.457, 2.638], [8.383, 3.37, 5.965], [3.074, 8.736, 6.846], [7.586, 2.809, 0.474], [4.264, 9.707, 9.294], [5.999, 0.74, 10.569], [2.246, 2.886, 9.822], [3.094, 0.633, 8.144], [5.827, 1.972, 4.65], [7.727, 1.876, 8.396], [4.892, 2.315, 9.083], [4.051, 6.737, 1.472], [5.435, 10.619, 6.703], [8.325, 2.685, 3.344], [0.961, 2.419, 7.68], [6.294, 7.857, 8.166], [0.293, 9.571, 5.163], [9.064, 8.102, 1.719], [8.369, 10.407, 9.912], [2.79, 4.989, 3.834], [1.954, 7.445, 9.467], [6.813, 8.583, 0.263], [10.15, 3.85, 0.491], [8.083, 5.67, 7.268], [10.168, 10.359, 2.525], [9.201, 6.287, 9.7], [0.327, 6.179, 1.021]]}}, "run_times": ["melt and quench on the learned potential PET-MAD-S 1.6 (with VASP's single points, to correct its pressure), 6 runs (97 to 102 atoms): 4,336 to 7,341 s each on 4 vCPUs (AMD EPYC, Intel Xeon).", "r²SCAN+rVV10 relaxation in VASP, 6 runs (97 to 102 atoms): 245 to 1,896 s each on 16 vCPUs (AMD EPYC, Intel Xeon).", "r²SCAN response to a field in VASP, 4 runs (100 to 102 atoms): 1,303 to 4,346 s each on 16 vCPUs (AMD EPYC, Intel Xeon).", "r²SCAN+rVV10 force constants in VASP, 4 runs (100 to 102 atoms): 535 to 1,073 s each on 16 vCPUs (AMD EPYC, Intel Xeon).", "r²SCAN+rVV10 elastic constants in VASP, 6 runs (97 to 102 atoms): 782 to 1,223 s each on 16 vCPUs (AMD EPYC, Intel Xeon).", "HSE06 levels in VASP, 4 runs (100 to 102 atoms): 141 to 274 s each on 16 vCPUs (AMD EPYC, Intel Xeon).", "r²SCAN optical spectrum in VASP, 4 runs (100 to 102 atoms): 877 to 1,233 s each on 16 vCPUs (AMD EPYC, Intel Xeon)."]}